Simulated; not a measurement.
{"formula": "Ge2TeS", "space_group": "P2_1/m", "property": "surface energy and band edges", "of": {"face": "(0 1 2)", "termination": "Ge, with Ge at 0.25 Å and TeS at 0.41 Å beneath it as cut"}, "method": {"name": "r²SCAN on a slab", "program": "dft"}, "notes": ["The cut breaks 5.8 Ge–S (2.54 to 3.12 Å) and 2.9 Ge–Te (2.77 Å) bonds per nm², besides 2.9 Ge–Te (3.40 Å) contacts, for the two new faces together.", "The slab is bare and stoichiometric. A learned potential (PET-OMat) chose its cut and starting positions, from which r²SCAN relaxed it, with its middle held.", "The values leave out spin–orbit coupling."], "caution": "Some of these results are doubtful; see the notes after them.", "values": {"surface_energy_J_per_m2": null, "ionisation_energy_eV": null, "electron_affinity_eV": null}, "structure": {"cell": {"a": 5.981, "b": 4.016, "c": 8.498, "beta": 98.33}, "sites": [["Ge", "2e", 0.226, 0.25, 0.4589], ["Ge", "2e", 0.2253, 0.25, 0.9159], ["Te", "2e", 0.7213, 0.25, 0.8564], ["S", "2e", 0.8316, 0.25, 0.3676]], "relaxed_in": "r²SCAN", "starting_structure": "a calculated one from the Alexandria database", "slab": {"atoms": 48, "thickness_A": 17.4, "surface_cell": {"a": 5.98, "b": 11.69, "gamma": 96.0}}}, "ground_state": {"method": "r²SCAN", "program": "dft", "energy_above_hull_meV_per_atom": 106, "magnetic_order": "none"}, "notes_on_the_results": {"notes": ["More than 3.5 Å below the face, neighbouring atoms move 0.6 Å against each other as the slab relaxes, so it may no longer be a piece of this crystal. So its figures are unreliable, and none is given as a value.", "The remaining notes are on the crystal's structure and ground state.", "Without spin–orbit coupling, a narrow gap in r²SCAN of a compound of Sb, Te, Hg or Tl can be too wide as well as too narrow."], "on_the_method": {"known_error": "None applies, since it gives no value."}}, "run_times": {"this_property": ["The learned potential PET-OMat, first guess at the structure, which DFT may not use (8 atoms): 10 s on 4 vCPUs (AMD EPYC).", "The learned potential PET-OMat, screening and relaxations of candidate slabs, 4 runs (at most 128 atoms): from 35 s (1 face) to 2.2 min (14 faces) on 16 vCPUs, summing to 4.9 min.", "r²SCAN relaxation in a fixed cell, 9 runs (cell with vacuum): from 19 s (16 atoms, 24 k-points, 6 steps) to 89 s (48 atoms, 8 k-points, 11 steps) on 16 vCPUs (AMD EPYC), summing to 5.7 min.", "r²SCAN single point, 10 runs (cell with vacuum): from 12 s (24 atoms, 21 k-points) to 33 s (48 atoms, 15 k-points) on 16 vCPUs (AMD EPYC), summing to 3.3 min.", "r²SCAN single point, 7 runs: from 8 s (8 atoms, 140 k-points) to 27 s (24 atoms, 8 k-points, cell with vacuum) on 4 vCPUs (AMD EPYC), summing to 2.0 min.", "r²SCAN single point with band energies, 4 runs (cell with vacuum): from 33 s (32 atoms, 21 k-points, bands at 21 k-points) to 65 s (48 atoms, 15 k-points, bands at 22 k-points) on 16 vCPUs (AMD EPYC), summing to 3.0 min.", "r²SCAN single point with band energies, 2 runs (8 atoms, bands at 1 k-point): 7 s (80 k-points) and 8 s (105 k-points) on 4 vCPUs (AMD EPYC).", "HSE06 single point with band energies (8 atoms, 80 k-points, bands at 10 k-points): 34 s on 16 vCPUs (Intel Xeon).", "HSE06 single point, 3 runs (cell with vacuum): from 24 s (16 atoms, 12 k-points) to 61 s (24 atoms, 8 k-points) on 16 vCPUs (AMD EPYC), summing to 2.4 min.", "Together these used 5.5 vCPU-hours.", "These runs were for 5 cuts of its faces together."]}}